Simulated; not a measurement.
{"formula": "MnCu7", "space_group": "Fm-3m", "property": "dilute substitutional solute", "of": {"solute": "Se"}, "method": {"name": "r²SCAN supercell, relaxed in a fixed cell and corrected for its strain", "program": "dft", "known_error": "In pure non-magnetic metals, plain r²SCAN missed 22 measured heats of solution by 0.13 eV on average and up to 0.5, 32 changes of volume by 0.6 Å³ and up to 3.8, with transition metals' the worst, and 18 bindings with a vacancy by 0.07 eV and up to 0.2, and all three heats at saturation were 0.3 to 0.7 eV too high; no compound was checked; no magnet was checked in this functional."}, "notes": ["One atom of Se took the place of one of Mn or Cu in an antiferromagnetic supercell of 64 atoms that repeats every 10.2 Å, and the atoms were relaxed in the fixed cell. Each of four unlike sites was calculated.", "No site between the atoms was calculated. Each relaxation kept its starting symmetry, so a lower form with less would have been missed. Zero-point motion and the entropy of vibrations are left out.", "An element's sites are numbered in the order in which the structure lists them.", "The remaining notes are on the crystal's structure and ground state.", "r²SCAN can give a metal moments that are too large, or that the real one lacks, and can choose the wrong order."], "caution": "The crystal's structure or ground state is in some doubt; see the notes after the results.", "structure": {"cell": {"a": 7.248}, "sites": [["Mn", "4a", 0, 0, 0], ["Cu", "4b", 0.5, 0.5, 0.5], ["Cu", "24d", 0, 0.25, 0.25]], "relaxed_in": "r²SCAN", "starting_structure": "an ordered model of a disordered alloy, made by putting other elements into a structure from the Materials Project or the Crystallography Open Database and relaxing it with the learned potential PET-OMat"}, "values": {"replaces": "Mn", "heat_of_solution_from_its_element_eV": 0.17, "chemical_potential_of_the_replaced_atom_for_that_heat_from_its_element_eV": -0.18, "heat_of_solution_at_saturation_eV": 1.87, "change_of_volume_Å3_per_solute_atom": 3.9}, "ground_state": {"method": "r²SCAN", "program": "dft", "energy_above_hull_meV_per_atom": 37, "magnetic_order": "antiferromagnetic"}, "notes_on_the_results": {"notes": ["Its heat of solution on Mn is 0.17 eV, counted from trigonal Se (space group P3_121). That is for the growth of the host that favours the solute most, with a chemical potential, counted from the element at 0 K, of −0.18 eV for Mn, in equilibrium with elemental Cu. It would be 0.44 eV on Cu2, 0.51 eV on Cu2 and 0.83 eV on Cu1, in the growth that favours each. At saturation the heat on Mn is 1.87 eV, with chemical potentials, counted from the elements at 0 K, of −1.70 eV for Se and −0.18 eV for Mn, in equilibrium with elemental Cu and solid MnSe from the Materials Project. The higher that is, the less dissolves. The host lies 37 meV per atom above its competing phases, which set the chemical potentials. Its own atoms' are on average that much higher, and one element's may be several times that, which would shift the heats.", "Relaxing moves the nearest atoms: 12 Cu by 0.04 Å outwards on average. By the cell's stress and the host's bulk modulus, each atom of Se would swell the crystal by 3.9 Å³, or 33% of a mean atom's volume. The Se itself has next to no moment. The cell has a net moment of 4.15 μB.", "The remaining notes are on the crystal's structure and ground state.", "In its magnetic order, a distortion strains the crystal by up to 0.5%, which is averaged out in the structure that is given."]}, "run_times": {"this_property": ["Choice of a supercell: 2 s on 16 vCPUs (AMD EPYC).", "r²SCAN single point, 7 runs (spin-polarised): from 27 s (16 atoms, 800 k-points) to 9.9 min (64 atoms, 200 k-points) on 16 vCPUs (AMD EPYC), summing to 23 min.", "r²SCAN relaxation in a fixed cell, 8 runs (64 atoms, 3×3×3 k-mesh, spin-polarised): from 62 s to 3.7 min (both of those: 4 steps) on 16 vCPUs (AMD EPYC), summing to 15 min.", "Together these used 10 vCPU-hours.", "Its runs, timed or not, include those on the perfect crystal, but not any shared ones behind its elements' energies and its competing phases."]}}